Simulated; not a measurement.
{"formula": "Zr5NiSn3", "space_group": "P6_3/mcm", "property": "optical response and colour of a metal", "method": {"name": "r²SCAN", "program": "dft", "known_error": "In our tests on 21 metals, its reflectance near 633 nm missed the measured one by 4 percentage points in the median, but by 19 to 28 in copper, TiN and AuAl₂, and in an earlier test by 38 in VN."}, "notes": ["The spectrum is that of independent particles, without local fields or spin–orbit coupling. The free electrons' damping isn't calculated, but taken as 0.1 eV. The transitions between bands are smeared by 0.1 eV, and their lifetimes, which would smooth peaks and dips, are left out.", "A reflectance is a flat surface's at normal incidence, and the colour is that of its mirror reflection in daylight. They and ε are means over polarisations. The film is free-standing and has that mean ε, and the sunlight is AM1.5G. The sphere is far smaller than the wavelength, and a value for a range is a mean over photon energy.", "The lowest plasmon is taken as the first energy at which ε₁ rises through zero with an ε₂ under 2, or under 5 if that zero is sharp. The strongest peak of energy loss can lie far higher. Over 8 eV ε₁ often grazes zero, so the plasmon can be many eV wide, and another zero could have counted. Its energy hasn't been tested against measurement."], "values": {"unscreened_plasma_energy_of_free_electrons_eV": 2.9, "least_unscreened_plasma_energy_over_polarisations_eV": 1.98, "polarisation_of_plasmon_and_onset": "along c", "lowest_plasmon_eV": 16.2, "interband_onset_eV": null, "reflectance_percent": {"450 nm": 46, "550 nm": 49, "633 nm": 46, "650 nm": 46}, "permittivity_at_633_nm": {"ε1": 6.7, "ε2": 17}, "interband_ε2": {"0.5 eV": 60, "0.75 eV": 33, "1 eV": 28, "1.25 eV": 19, "1.5 eV": 18, "2 eV": 17, "3 eV": 14, "5 eV": 11}, "colour_CIELAB": {"L*": 75, "a*": -3, "b*": 2, "C*": 3}, "sunlight_absorbed_by_an_opaque_piece_percent": 48, "daylight_through_a_10_nm_film_percent": 25, "width_of_hyperbolic_range_eV": 0.0, "absorption_of_a_small_sphere_in_water_um2_per_um3": {"400 to 700 nm": 14, "700 to 1350 nm": 6.3}, "mean_interband_ε2_from_800_to_2500_nm": 28}, "structure": {"cell": {"a": 8.64, "c": 5.854}, "sites": [["Zr", "4d", "1/3", "2/3", 0], ["Zr", "6g", 0.2519, 0, 0.25], ["Ni", "2b", 0, 0, 0], ["Sn", "6g", 0.608, 0, 0.25]], "relaxed_in": "r²SCAN", "starting_structure": "a calculated one from the Open Quantum Materials Database"}, "ground_state": {"method": "r²SCAN", "program": "dft", "energy_above_hull_meV_per_atom": 27, "magnetic_order": "none"}, "notes_on_the_results": {"notes": ["The free electrons' plasma energy is 2.90 eV (2.0 across c and 4.2 along c). The plasmon is given for light polarised along c, where the crystal conducts best. That polarisation's ε₁ first rises through zero at 1.40 eV, but with an ε₂ of 26 that is too damped to count as a plasmon. The lowest zero that is sharp, or has little loss, is the plasmon at 16.20 eV.", "For light polarised along c, the ε₂ of the transitions between bands is already over 1 at 0.3 eV, the lowest energy that is looked at, so no onset is given. A clear window, in which it stays under 1 just above the plasmon, is looked for only where the plasmon lies under 5 eV.", "At 633 nm, depending on the polarisation, it reflects 45% across c and 50% along c, a contrast of 6 points by the unrounded values.", "Between 0.5 and 5 eV, a small sphere of it in water absorbs with its most prominent peak at 1.32 eV, where its cross-section for each volume is 7.6 μm² per μm³ and ε is 2.5 + 14i for the polarisation that absorbs most. By 5 eV that cross-section has risen further, to 46. The sphere's plasmon needs ε₁ near −3.5 and a small ε₂.", "From 2.22 eV to 3.05 eV, ε₁ is negative for one polarisation and positive for another, and that is the widest of several such stretches. But to count as hyperbolic it has to be larger in size than ε₂ in both, and no such range is 0.05 eV wide. Within that stretch it comes nearest at 2.56 eV, where ε is 4.7 + 16i across c and −2.7 + 15i along c."]}, "run_times": {"this_property": ["r²SCAN single point with independent-particle optics (18 atoms, 200 k-points, 291 bands, k·p interpolation between the k-points): 7.6 min on 4 vCPUs (Intel Xeon)."]}}